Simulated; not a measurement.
{"formula": "CoFeAlS4", "space_group": "P4_122", "property": "refractive index and optical absorption", "method": {"name": "r²SCAN by independent particles, moved to HSE06's gap, without excitons, local fields, phonons or spin–orbit coupling", "program": "dft", "known_error": "In our test on pyrite, in which so large a shift was set by d levels, this method put the edge of absorption over 1 eV too high."}, "notes": ["HSE06 can open a false gap in a magnetic chalcogenide, pnictide or intermetallic compound of V, Cr, Fe, Co or Ni that is really a metal, or make a real gap far too wide: in one of our tests three times the measured one.", "The onsets share the error of HSE06's gap. In our tests on 44 magnetic insulators of 3d metals, HSE06 missed the measured gap, mostly an edge of absorption, by 0.7 eV on average, and was usually too wide.", "The remaining notes are on the crystal's structure and ground state.", "r²SCAN's large moments can open a gap in a chalcogenide or pnictide of Fe, Co or Ni that is really a metal, as FeSe is, though a real gap may also be over twice as wide.", "r²SCAN can choose the wrong magnetic order, or give one to a crystal that really has none."], "caution": "Some of these results are doubtful; see the notes after them.", "structure": {"cell": {"a": 6.932, "c": 9.69}, "sites": [["Co", "4a", 0, 0.244, 0], ["Fe", "4c", 0.2494, 0.2494, 0.375], ["Al", "4b", 0.5, 0.2419, 0], ["S", "8d", 0.0182, 0.2363, 0.7643], ["S", "8d", 0.2403, 0.4728, 0.996]], "relaxed_in": "r²SCAN", "starting_structure": "a calculated one from the Open Quantum Materials Database"}, "values": {"refractive_index_at_long_wavelengths": 2.99, "electronic_permittivity": 8.92, "refractive_index_at_589_nm": 3.76, "refractive_index_at_589_nm_by_polarisation": {"across c": 3.84, "along c": 3.58}, "birefringence_at_long_wavelengths": 0.095, "birefringence_at_589_nm": 0.498, "abbe_number": null, "onset_of_direct_absorption_at_1_per_μm_eV": 2.17, "onset_above_band_gap_eV": 0.08, "onset_of_direct_absorption_at_10_per_μm_eV": 2.23, "direct_absorption_at_589_nm_per_μm": 0, "efficiency_of_an_ideal_solar_cell_0.5_μm_thick_by_direct_absorption_percent": 18.3}, "ground_state": {"method": "r²SCAN", "program": "dft", "energy_above_hull_meV_per_atom": 15, "magnetic_order": "antiferromagnetic"}, "notes_on_the_results": {"notes": ["The shift to HSE06's gap, of 1.67 eV, is probably set by d or f levels. It would then be false for the other transitions, and this spectrum far from the real one.", "Every transition is moved up by 1.67 eV, which makes the least direct gap 2.16 eV, as in HSE06. The band gap in HSE06 is 2.09 eV, and without phonons nothing is absorbed between the two.", "The transition across r²SCAN's least direct gap is weak: its Kane energy 2|p|²/m is 0.03 eV, as a mean over polarisations (0.00 across c and 0.08 along c). The first transition at that point whose mean Kane energy is 1 eV or more lies 1.85 eV higher. But absorption is strong just above that gap, so the transition across the least direct gap doesn't describe the edge.", "The polarisations' onsets lie close together: their spread, from where one reaches 1 per μm to where all do, is 0.04 eV.", "Up to 9 eV, the mean ε₂, smoothed by 0.1 eV, has peaks of 7.9 at 2.4 eV and 8.6 at 3.4 eV.", "The mean index doesn't rise from 656 nm to 486, where it is 3.42 and 3.00, so it has no Abbe number.", "Sunlight (AM1.5G) offers 12.6 mA/cm² above the band gap of 2.09 eV, of which a film 500 nm thick on a mirror, with no reflection at its front, absorbs 11.1 by direct transitions. With only the radiative loss of a perfect absorber with that gap, a film's efficiency would be 18.3%. That is as uncertain as the absorption near the edge.", "The shift exceeds the gap that it corrects, so the strength of the absorption near the edge is uncertain. Where that absorption is strong, the index is uncertain too, even at long wavelengths. In a magnet one shift for all transitions is crude, and those within an ion's own shell, which colour many such crystals, are missing. Its magnetic order, with its orbitals, has less symmetry than the given structure, and so adds to any difference between polarisations. Domains, or warmth, would average that part out.", "The order of its spins splits polarisations that the given structure makes alike, so the spread of the onsets is unsure, and the birefringence may owe something to that order.", "If this gap lies between the filled and the empty d levels of Co, HSE06 may overstate it, since in pyrite it sets such levels over 1 eV farther apart than GW does (Zhang and Jiang, 2021, Front. Chem. 9, 747972). The onsets would then be too high, and the index too low."]}, "run_times": {"this_property": ["HSE06 single point with band energies (56 atoms, 8 k-points, bands at 6 k-points, spin-polarised): 4.5 min on 32 vCPUs (AMD EPYC).", "r²SCAN single point with independent-particle optics (56 atoms, 96 k-points, 508 bands, k·p interpolation between the k-points, spin-polarised): 9.8 min on 32 vCPUs (AMD EPYC).", "r²SCAN single point with independent-particle optics (56 atoms, 96 k-points, 1 k-point for the optics, 145 empty bands, spin-polarised): 16 min on 16 vCPUs (Intel Xeon).", "Together these used 12 vCPU-hours."]}}